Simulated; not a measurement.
{"material": "amorphous Ge₂₁Te₆₅S₁₄", "family": "selector and phase-change alloys", "design": {"base": "Te", "second": "S", "second_percent": 14, "third": "Ge", "third_percent": 21, "fourth": null, "fourth_percent": 0}, "nominal_atomic_percent": {"Ge": 21.0, "S": 14.0, "Te": 65.0}, "method": "One cell of this glass, which learned potentials quenched from the melt and DFT then relaxed. One cell's values scatter about the glass's. The melts were cooled under a load, which was chosen to bring six trial glasses near their measured densities. So fast a quench leaves more disorder than a real glass has, and the composition may really crystallise or unmix. VASP then calculated the cells in r²SCAN+rVV10 at one k-point, without spin. A cell counts as relaxed if no force is over 0.15 eV/Å. A learned potential proposes how the ions follow a strain or a field, and directions in which it slides are pinned. That can leave one cell's modulus a fifth too high. The moduli are Voigt's averages, an upper bound. Neighbours are counted within 0.4 Å of the sum of their covalent radii but not across four-membered rings, and their means are over the atoms. The mean bond length averages each kind of bond's median. The formation energy is from the elements' crystals and molecules, whose runs had their own cutoff and k-meshes, with no correction. The electrons' responses are plain r²SCAN's. The spectrum is of independent electrons on a finer mesh, with the empty bands raised by HSE06's shift. Tauc's line is fitted where α is 100,000 to 400,000 per cm. The index is at 1550 nm, from that spectrum alone. The index leaves out the defects' absorption, below the Tauc gap or under 0.25 eV in r²SCAN. A nearly gapless cell's index can be a fifth from the others'.", "check_against_measurements": {"summary": "Against measurements on chalcogenide films and glasses, this method's mean error, and its root-mean-square error in a change, were: density 3% low and 4% (32 cases, and 1 with no value); Young's modulus 14% low and 20% (32 cases); index 7% high and 11% (18 cases); dielectric constant κ 4% high and 24% (8 cases, and 2 with no value); Tauc gap 22% low and 29% (27 cases). Over amorphous materials of all sorts, they were 1% high and 2% for 50 bond lengths, and 1% high and 13% for 53 coordination numbers. Between like materials the Tauc gap did no better than predicting no change. There were too few cases to judge dielectric constant κ. No formation energy or thermal conductivity was compared.", "properties": {"density": {"bar": "met", "least_change_taken_as_resolved": "10%"}, "Young's modulus": {"bar": "missed, with an error in a change of 20%, against a bar of 13% and 44% for predicting no change", "least_change_taken_as_resolved": "22%"}, "refractive index": {"bar": "missed, with an error in a change of 11%, against a bar of 3.5% and 22% for predicting no change", "least_change_taken_as_resolved": "13%"}, "mean bond length": {"bar": "missed, with an error in a change of 2.7% among films, against a bar of 2% and 22% for predicting no change", "least_change_taken_as_resolved": "4%"}, "mean coordination number": {"bar": "missed, with an error in a change of 13% (15% among films), against a bar of 10% and 69% for predicting no change", "least_change_taken_as_resolved": "17%"}}, "failed": {"Tauc gap, between like materials": "an error in a change of 29%, against a bar of 9% and 24% for predicting no change"}}, "atoms_in_the_cell": {"Ge": 21, "S": 14, "Te": 65}, "density_g_per_cm3": 5.025, "youngs_modulus_gpa": 19.597, "mean_coordination": 2.56, "mean_bond_length_angstrom": 2.608, "formation_energy_ev_per_atom": 0.008, "static_dielectric_constant": 25.488, "refractive_index": 4.401, "tauc_gap_ev": 0.634, "bulk_modulus_gpa": 15.549, "shear_modulus_gpa": 7.596, "electronic_dielectric_constant": 15.562, "hse06_gap_between_levels_at_gamma_ev": 0.624, "failures": [], "structure_from_the_learned_potential": {"cubic_cell_side_angstrom": 14.841, "positions_angstrom": {"Ge": [[0.952, 4.019, 13.333], [2.522, 4.927, 8.414], [9.991, 13.981, 11.562], [1.853, 13.881, 8.805], [0.391, 11.031, 10.091], [2.109, 1.846, 10.94], [3.952, 11.194, 10.26], [11.733, 0.525, 14.074], [3.407, 11.307, 3.36], [12.869, 9.16, 1.437], [4.598, 3.146, 0.403], [12.982, 5.496, 1.299], [8.118, 12.832, 3.76], [6.496, 10.773, 1.18], [4.208, 9.445, 13.272], [8.483, 5.112, 3.763], [13.208, 2.406, 1.78], [5.133, 7.916, 10.188], [7.802, 3.796, 0.951], [12.076, 12.131, 9.31], [10.644, 6.325, 0.817]], "S": [[13.613, 10.647, 8.566], [3.556, 7.911, 11.788], [14.243, 7.327, 1.699], [11.43, 2.412, 0.371], [1.621, 1.27, 8.817], [14.626, 3.955, 0.636], [5.783, 10.032, 9.736], [0.652, 13.182, 10.583], [3.666, 11.47, 12.456], [11.124, 1.059, 11.98], [9.99, 6.657, 2.979], [12.525, 4.214, 3.047], [6.575, 2.329, 14.595], [2.253, 10.196, 9.155]], "Te": [[7.625, 7.852, 6.605], [2.579, 1.172, 3.006], [8.883, 10.895, 2.151], [3.299, 4.193, 10.817], [13.999, 7.248, 7.611], [13.605, 0.7, 3.858], [14.633, 9.685, 12.186], [8.751, 14.329, 9.286], [13.191, 13.037, 1.791], [5.281, 9.509, 3.086], [13.958, 7.085, 4.811], [6.726, 9.262, 13.911], [14.66, 4.736, 8.569], [8.134, 4.935, 6.35], [2.591, 9.091, 0.435], [2.331, 6.295, 0.292], [2.8, 12.349, 1.018], [11.741, 12.038, 11.866], [5.501, 13.248, 0.747], [14.006, 6.144, 12.88], [10.35, 8.052, 6.727], [10.952, 7.164, 9.503], [1.086, 10.355, 3.957], [4.416, 13.064, 5.082], [11.731, 5.071, 11.769], [9.211, 4.974, 13.968], [8.186, 13.744, 13.363], [10.381, 13.369, 0.258], [11.633, 3.952, 6.077], [1.135, 5.241, 4.6], [0.272, 7.345, 10.661], [6.717, 11.781, 5.746], [4.664, 5.425, 14.003], [2.722, 1.503, 14.561], [4.454, 3.371, 2.974], [11.654, 3.281, 8.802], [9.022, 2.064, 6.26], [9.184, 4.23, 9.778], [5.644, 2.489, 8.641], [6.426, 5.697, 2.244], [10.978, 8.642, 14.555], [14.234, 14.757, 14.508], [12.286, 10.11, 3.74], [12.62, 14.454, 8.211], [3.262, 7.01, 4.175], [4.429, 13.575, 9.32], [2.568, 8.991, 5.935], [4.247, 6.935, 7.931], [14.457, 11.007, 0.355], [10.205, 13.746, 4.927], [7.054, 6.552, 11.337], [6.52, 0.895, 6.564], [3.79, 0.291, 12.21], [8.972, 2.633, 3.015], [10.255, 11.034, 5.939], [1.393, 12.81, 6.435], [7.039, 0.044, 2.572], [9.032, 8.435, 10.997], [3.804, 3.619, 6.472], [14.567, 2.055, 11.929], [2.396, 1.295, 5.802], [14.087, 2.54, 5.931], [9.637, 11.431, 8.651], [13.475, 13.173, 5.971], [7.744, 1.934, 10.635]]}}, "structure_relaxed_by_dft": {"cubic_cell_side_angstrom": 15.027, "positions_angstrom": {"Ge": [[0.834, 4.215, 13.539], [2.489, 4.868, 8.661], [10.2, 14.134, 11.721], [1.817, 14.009, 9.154], [0.349, 11.11, 10.353], [2.038, 1.854, 11.235], [3.925, 11.198, 10.39], [11.945, 0.529, 14.285], [3.516, 11.714, 3.26], [13.023, 9.298, 1.414], [4.673, 3.26, 0.493], [13.118, 5.601, 1.387], [8.302, 13.199, 3.687], [6.591, 10.931, 1.14], [4.246, 9.486, 13.466], [8.622, 5.096, 3.799], [13.343, 2.486, 1.905], [5.086, 7.936, 10.332], [7.947, 3.831, 0.944], [12.251, 12.259, 9.393], [10.769, 6.367, 0.825]], "S": [[13.799, 10.727, 8.776], [3.575, 7.942, 11.986], [14.376, 7.461, 1.718], [11.593, 2.408, 0.434], [1.56, 1.205, 9.13], [14.743, 4.063, 0.752], [5.735, 10.026, 9.779], [0.584, 13.263, 10.887], [3.707, 11.496, 12.583], [11.316, 1.055, 12.173], [10.106, 6.701, 2.966], [12.629, 4.291, 3.14], [6.624, 2.485, 14.709], [2.165, 10.227, 9.36]], "Te": [[7.92, 7.977, 6.371], [2.592, 1.319, 3.164], [8.97, 11.141, 2.143], [3.259, 4.186, 11.076], [14.298, 7.347, 7.799], [13.893, 0.74, 3.95], [14.749, 9.707, 12.425], [8.946, 14.369, 9.406], [13.519, 13.288, 1.826], [5.33, 9.839, 3.148], [14.093, 7.013, 5.066], [6.78, 9.337, 14.09], [14.819, 4.795, 8.765], [8.155, 5.065, 6.385], [2.617, 9.16, 0.425], [2.273, 6.354, 0.233], [2.94, 12.45, 0.806], [11.954, 12.203, 11.977], [5.584, 13.34, 0.501], [13.97, 6.195, 13.01], [10.596, 8.229, 6.73], [11.022, 7.176, 9.473], [1.187, 10.791, 3.991], [4.583, 13.709, 4.608], [11.881, 4.971, 11.746], [9.407, 4.983, 14.135], [8.463, 13.992, 13.616], [10.658, 13.501, 0.27], [11.72, 3.907, 6.189], [1.204, 5.344, 4.739], [0.312, 7.372, 10.886], [6.747, 12.383, 5.643], [4.689, 5.529, 14.244], [2.75, 1.623, 14.878], [4.623, 3.446, 3.096], [11.557, 2.852, 8.778], [8.922, 2.042, 6.132], [9.327, 4.084, 9.865], [5.703, 2.485, 8.877], [6.567, 5.731, 2.248], [11.083, 8.707, 14.789], [14.471, 0.016, 14.723], [12.615, 10.293, 3.752], [12.818, 14.513, 8.104], [3.174, 7.249, 4.088], [4.386, 13.627, 9.548], [2.537, 9.221, 5.875], [3.984, 7.003, 8.136], [14.491, 11.192, 0.211], [10.43, 13.98, 4.918], [7.075, 6.599, 11.393], [6.575, 0.768, 6.862], [3.73, 0.352, 12.579], [9.095, 2.548, 3.06], [10.608, 11.266, 5.821], [1.644, 13.01, 6.766], [7.254, 0.136, 2.329], [9.1, 8.423, 10.987], [3.835, 3.689, 6.692], [14.66, 2.161, 12.157], [2.447, 1.39, 5.949], [14.249, 2.644, 6.06], [9.838, 11.579, 8.636], [13.983, 13.167, 6.019], [7.845, 1.837, 10.778]]}}, "run_times": ["melt and quench on a learned NEP in LAMMPS, and an anneal on PET-MAD-S 1.6, 6 runs (100 atoms): 758 to 999 s each on 4 vCPUs (AMD EPYC).", "r²SCAN+rVV10 relaxation in VASP, 6 runs (100 atoms): 791 to 1,543 s each on 16 vCPUs (AMD EPYC, Intel Xeon).", "r²SCAN response to a field in VASP, 2 runs (100 atoms): 1,945 to 5,964 s each on 16 vCPUs (AMD EPYC, Intel Xeon).", "r²SCAN+rVV10 force constants in VASP, 2 runs (100 atoms): 683 to 957 s each on 16 vCPUs (AMD EPYC, Intel Xeon).", "r²SCAN+rVV10 elastic constants in VASP, 6 runs (100 atoms): 761 to 2,133 s each on 16 vCPUs (AMD EPYC, Intel Xeon).", "HSE06 levels in VASP, 4 runs (100 atoms): 114 to 328 s each on 16 vCPUs (AMD EPYC, Intel Xeon).", "r²SCAN optical spectrum in VASP, 4 runs (100 atoms): 483 to 916 s each on 16 vCPUs (AMD EPYC, Intel Xeon).", "r²SCAN response to a field in VASP, with no result, 2 runs: 166 to 12,648 s each on 16 vCPUs (AMD EPYC)."]}